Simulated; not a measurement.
{"formula": "BaTeS3", "space_group": "Pna2_1", "property": "refractive index and optical absorption", "method": {"name": "r²SCAN+rVV10 by independent particles, moved to HSE06's gap, without excitons, local fields, phonons or spin–orbit coupling", "program": "dft", "known_error": "In our tests on 54 crystals with direct gaps over 1.2 eV, it missed the refractive index measured below the gap by 3% on average, while Abbe numbers were about a quarter too high, and absorption near the edge was often only half the measured."}, "notes": ["Local fields, which are strong in a molecule or a molecular ion, would lower the index most along its bonds, and can halve the birefringence. If p, d or f levels of Te form a band edge, spin–orbit coupling mixes them, which can shrink the spread between polarisations.", "The onsets share the error of HSE06's gap. In our tests on 150 semiconductors to which it gave 1 to 4 eV, HSE06 missed the measured gap by 0.3 eV on average, and was up to about 1 eV too narrow in ionic ones.", "The remaining notes are on the crystal's structure and ground state.", "The gap in r²SCAN+rVV10 is typically 20 to 30% too narrow, by our tests.", "With spin–orbit coupling a gap in r²SCAN+rVV10 is usually too narrow, so it needn't be nearer the real one than the gap without."], "caution": "Some of these results are doubtful; see the notes after them.", "values": {"refractive_index_at_long_wavelengths": 2.63, "electronic_permittivity": 6.9, "refractive_index_at_589_nm": 3.12, "refractive_index_at_589_nm_by_polarisation": {"along a": 2.99, "along b": 3.04, "along c": 3.31}, "birefringence_at_long_wavelengths": 0.122, "birefringence_at_589_nm": 0.319, "abbe_number": null, "onset_of_direct_absorption_at_1_per_μm_eV": 2.1, "onset_above_band_gap_eV": 0.1, "onset_of_direct_absorption_at_10_per_μm_eV": 2.51, "direct_absorption_at_589_nm_per_μm": 1.0, "efficiency_of_an_ideal_solar_cell_0.5_μm_thick_by_direct_absorption_percent": 20.3}, "structure": {"cell": {"a": 7.886, "b": 6.919, "c": 10.451}, "sites": [["Ba", "4a", 0.1011, 0.041, 0], ["Te", "4a", 0.0539, 0.5334, 0.2191], ["S", "4a", 0.0012, 0.4054, 0.5002], ["S", "4a", 0.181, 0.8244, 0.2909], ["S", "4a", 0.2003, 0.8348, 0.7032]], "relaxed_in": "r²SCAN+rVV10", "starting_structure": "a calculated one from the Alexandria database"}, "ground_state": {"method": "r²SCAN+rVV10", "program": "dft", "energy_above_hull_meV_per_atom": 12, "magnetic_order": "none"}, "notes_on_the_results": {"notes": ["Every transition is moved up by 0.44 eV, which makes the least direct gap 2.00 eV, as in HSE06. That is also its band gap.", "The transition across r²SCAN+rVV10's least direct gap, at Γ, is allowed: its Kane energy 2|p|²/m is 1.38 eV, as a mean over polarisations (0.00 along a, 4.1 along b and 0.00 along c).", "Some polarisation reaches 1 per μm at 2.02 eV, and at 2.15 eV all of them do, a spread of 0.13 eV. By axis, it is first reached at 2.15 eV along a, 2.02 eV along b and 2.14 eV along c.", "Up to 9 eV, the mean ε₂, smoothed by 0.1 eV, has peaks of 6.5 at 3.4 eV and 8.3 at 6.5 eV.", "Light of 589 nm lies above the direct gap, so the index there is the real part of a complex one, which we haven't tested and which can change fast with the wavelength. The mean index rises by 0.4097 from 656 to 486 nm, for an Abbe number of 5.2, which doesn't count, since the crystal absorbs at or near those wavelengths.", "Sunlight (AM1.5G) offers 14.6 mA/cm² above the band gap of 2.00 eV, of which a film 500 nm thick on a mirror, with no reflection at its front, absorbs 13.0. With only the radiative loss of a perfect absorber with that gap, a film's efficiency would be 20.3%.", "Spin–orbit coupling, which is left out, narrows the least direct gap by 0.13 eV, and may move the onsets by as much.", "The remaining notes are on the crystal's structure and ground state.", "The crystal lies 12 meV per atom above another structure of this formula, one from the Materials Project in space group Pnma."]}, "run_times": {"this_property": ["HSE06 single point with band energies (20 atoms, 24 k-points, bands at 3 k-points): 28 s on 32 vCPUs (AMD EPYC).", "r²SCAN+rVV10 single point with independent-particle optics (20 atoms, 36 k-points, 209 bands, k·p interpolation between the k-points): 2.8 min on 4 vCPUs (AMD EPYC).", "r²SCAN+rVV10 single point with independent-particle optics (20 atoms, 36 k-points, 1 k-point for the optics, 57 empty bands): 96 s on 4 vCPUs (AMD EPYC).", "Together these used 33 vCPU-minutes."]}}